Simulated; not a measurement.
{"formula": "PbYCuS3", "space_group": "Pnma", "property": "orbital make-up of the electronic states", "method": {"name": "r²SCAN, with Löwdin's projections of the states", "program": "our DFT code", "known_error": "In our tests on 61 crystals, our DFT code and VASP agreed within 0.05 eV on a centre and 1 point on a share nine times in ten, but another choice of orbitals often changes a share by 10 to 60% of itself, and typically moves a centre by 0.1 eV, or by 0.3 for an early metal's d and 0.7 for a metal's p."}, "notes": ["Our DFT code projects the states on free atoms' orbitals, made orthogonal by Löwdin's method, and our own script averages over energy, so counts and shares are approximate.", "A shell's centre is the mean energy of the middle 80% of its filled states, over all its element's atoms, and its marks are the means around their 10% and 90% points. Its count includes its share of the bonds, so a formally empty shell has one too.", "Energies are from the valence-band top, and states are counted down to −12 eV, or −17 for Pb 6s, Pb 6p, Y 4d and S 3p. A shell may have gaps between its marks, so its centre is a mean and needn't be a level. Weight in a distant band can pull a mark far out, and the centre too.", "The shares of the highest filled and the lowest empty state are means over any states that are degenerate with them. Those within 0.3 eV can differ, since a flatter band nearby can outweigh that state.", "The rest of the states lies in shells that aren't named, such as most elements' outer s, or in no orbital, as between the atoms. Most metals' empty p shells aren't projected on, so their neighbours' counts and shares take in part of that weight.", "The d shell of Y is wide enough to take in part of the neighbours' states, so its weight in the filled states can be too high.", "These states are calculated without spin–orbit coupling, which would split Pb 6p.", "The remaining notes are on the crystal's structure and ground state.", "r²SCAN puts Cu's and Ag's filled d levels too high, so such a compound's gap is typically 0.6 to 1.1 eV too narrow, and can close.", "With spin–orbit coupling a gap in r²SCAN is usually too narrow, so it needn't be nearer the real one than the gap without."], "values": {"filled_shells": {"Pb 6s": {"electrons_per_atom": 2.0, "centre_eV": -7.47, "lower_mark_eV": -9.2, "upper_mark_eV": -2.4}, "Pb 6p": {"electrons_per_atom": 1.4, "centre_eV": null, "lower_mark_eV": null, "upper_mark_eV": -1.4}, "Y 4d": {"electrons_per_atom": 1.9, "centre_eV": null, "lower_mark_eV": null, "upper_mark_eV": -1.0}, "Cu 3d": {"electrons_per_atom": 9.7, "centre_eV": -1.86, "lower_mark_eV": -3.5, "upper_mark_eV": -0.6}, "S 3p": {"electrons_per_atom": 4.8, "centre_eV": -2.9, "lower_mark_eV": -4.7, "upper_mark_eV": -0.8}}, "shares_within_0.3_eV_of_the_valence_band_top_percent": {"S 3p": 51, "Cu 3d": 41, "Y 4d": 2, "Pb 6s": 2, "Pb 6p": 2, "the rest": 2}, "shares_within_0.3_eV_of_the_conduction_band_bottom_percent": {"Pb 6p": 40, "Y 4d": 33, "S 3p": 10, "Cu 3d": 3, "the rest": 14}, "shares_of_the_highest_filled_state_percent": {"S 3p": 49, "Cu 3d": 42, "Pb 6s": 4, "Pb 6p": 2, "the rest": 3}, "shares_of_the_lowest_empty_state_percent": {"Y 4d": 49, "Pb 6p": 17, "S 3p": 12, "Cu 3d": 4, "the rest": 19}}, "structure": {"cell": {"a": 10.284, "b": 3.919, "c": 12.97}, "sites": [["Pb", "4c", 0.2187, 0.25, -0.0005], ["Y", "4c", 0.4801, 0.25, 0.2399], ["Cu", "4c", 0.2672, 0.25, 0.7213], ["S", "4c", 0.0947, 0.25, 0.6082], ["S", "4c", 0.2347, 0.25, 0.3256], ["S", "4c", 0.4532, 0.25, 0.6189]], "relaxed_in": "r²SCAN", "starting_structure": "a calculated one from the Materials Project"}, "ground_state": {"method": "r²SCAN", "program": "our DFT code", "energy_above_hull_meV_per_atom": 0, "magnetic_order": "none"}, "notes_on_the_results": {"notes": ["Part of Pb 6p lies far down, among the s bands, which pull its lower mark down to −12.8 eV, and can pull its centre too, which comes out at −4.76 eV, so neither is given as a value.", "Part of Y 4d lies far down, among the s bands, which pull its lower mark down to −12.3 eV, and can pull its centre too, which comes out at −3.94 eV, so neither is given as a value."]}, "run_times": {"this_property": ["Our DFT code, r²SCAN single point with density of states (24 atoms, 63 k-points, 420-point k-mesh for the density of states): 55 s on 16 vCPUs (AMD EPYC)."]}}